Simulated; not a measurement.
{"formula": "Cs3Sb2Br9", "space_group": "P-3m1", "property": "relaxed structure and ground state", "method": {"name": "MS2", "program": "VASP 6.6.1", "in_general": "The crystal is relaxed with density functional theory in VASP, a plane-wave PAW code, using MS2, a meta-GGA functional, with spin. DFT starts from a learned potential's guess (PET-MAD or PET-OMat) where that lies near the starting structure, and from the starting structure too where the guess goes far. A few collinear magnetic orders are tried wherever a moment survives, and the relaxation keeps the starting symmetry unless such an order lowers it. All this is at 0 K, for perfectly ordered crystals, without zero-point energy, spin–orbit coupling, a Hubbard U or long-range dispersion forces. VASP gives the energies, forces and stresses, and our own optimiser moves the atoms and the cell, with the stress corrected for the finite cutoff. In our tests, runs on one structure settled in states up to 0.17 eV per atom apart, and volumes were up to 8% too small."}, "structure": {"cell": {"a": 7.994, "c": 9.796}, "sites": [["Cs", "1a", 0, 0, 0], ["Cs", "2d", "1/3", "2/3", 0.332], ["Sb", "2d", "1/3", "2/3", 0.8137], ["Br", "3e", 0.5, 0, 0], ["Br", "6i", 0.1717, 0.8283, 0.6642]], "relaxed_in": "MS2", "starting_structure": "a measured one from the Crystallography Open Database", "before_relaxation": {"space_group": "P-3m1", "cell": {"a": 7.93, "c": 9.716}, "sites": [["Cs", "1a", 0, 0, 0], ["Cs", "2d", "1/3", "2/3", 0.315], ["Sb", "2d", "1/3", "2/3", 0.82], ["Br", "3e", 0.5, 0, 0], ["Br", "6i", 0.163, 0.837, 0.655]]}}, "values": {"volume_Å3_per_atom": 38.73, "density_g_per_cm3": 4.17, "formation_energy_eV_per_atom": -1.254, "band_gap_eV": 2.07, "least_direct_gap_eV": 2.07, "magnetic_order": "none"}, "measured": ["Measured at an unlisted temperature: a = 7.930 Å and c = 9.716 Å (Izvestiya Akademii Nauk SSSR, Neorganicheskie Materialy 29, 410, 1993; COD 1537138). The relaxed volume is 2.5% larger. In the measured cell, the relaxed fractional coordinates put every atom within 0.17 Å of its measured place."], "notes_on_the_results": {"notes": ["Relaxed Cs₃Sb₂Br₉: space group P-3m1, 14 atoms in the primitive cell, 38.73 Å³ per atom, 4.17 g/cm³", "Neighbours: Cs1 has 12 Br (6 at 4.00 and 6 at 4.06 Å) [CsBr₁₂ cuboctahedron]. Cs2 has 12 Br (3 at 3.95, 3 at 3.99 and 6 at 4.00 Å) [CsBr₁₂ cuboctahedron]. Sb has 6 Br (3 at 2.67 and 3 at 2.94 Å). Br1 has 2 Sb at 2.94 Å (180° apart) and 4 Cs (2 at 3.99 and 2 at 4.00 Å). Br2 has 1 Sb at 2.67 Å and 4 Cs (1 at 3.95, 2 at 4.00 and 1 at 4.06 Å).", "DFT ends in this structure both from the starting structure and from a learned potential's guess.", "Formation energy: −1.254 eV per atom, from bcc Cs (space group Im-3m), rhombohedral Sb (space group R-3m) and solid Br₂ (space group Cmce).", "Magnetism: no moments survive from a start with parallel spins.", "Band gap (MS2): 2.07 eV, direct, at Γ."]}, "run_times": {"this_calculation": ["VASP, MS2 single point, 2 runs (14 atoms, 18 k-points, spin-polarised, light settings): 7.0 min each on 4 vCPUs.", "The learned potential PET-OMat, finite-difference Hessian to precondition DFT's relaxation, 3 runs (14 atoms): 8 to 14 s each on 4 vCPUs (AMD EPYC), summing to 35 s.", "VASP, MS2 relaxation, 2 runs (14 atoms): 4.2 min (36 k-points, 3 steps) and 6.4 min (18 k-points, 4 steps) on 16 vCPUs (AMD EPYC).", "VASP, MS2 relaxation (14 atoms, 9 k-points, 5 steps): 8.5 min on 4 vCPUs (Intel Xeon).", "VASP, MS2 single point with band energies (14 atoms, 18 k-points, bands at 95 k-points): 10 min on 16 vCPUs (AMD EPYC).", "Together these used 7.1 vCPU-hours."]}}